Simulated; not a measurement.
{"formula": "Ir", "space_group": "Fm-3m", "property": "the elastic constants, and the bulk, shear and Young's moduli", "method": {"name": "small strains, starting from the crystal as relaxed in LDA", "program": "our DFT code", "run_in": "LDA", "as_run": ["Our DFT code strained the relaxed crystal, in LDA."], "in_general": "The cell is strained slightly along each independent direction, its atoms are relaxed, and the elastic constants are read from the stresses, in the ground state's own method and magnetic order. The moduli are Hill's means for a dense polycrystal at 0 K. They say how a perfect crystal gives at first, and nothing of when it yields or breaks. Our DFT code, VASP or ABINIT gives the forces and stresses, and our own scripts fit the constants to them. Outside our DFT code they also relax the atoms, and they correct VASP's stress for its cutoff."}, "notes": ["Our DFT code strained the relaxed crystal, in LDA."], "structure": {"cell": {"a": 3.811}, "sites": [["Ir", "4a", 0, 0, 0]], "relaxed_in": "LDA", "starting_structure": "a measured one from the Crystallography Open Database"}, "values": {"bulk_modulus_in_GPa": 408, "shear_modulus_in_GPa": 251, "Young's_modulus_in_GPa": 625}, "notes_on_the_results": {"notes": ["Elastic constants in GPa (atoms relaxed under strains of about 2%): C₁₁ = 673, C₁₂ = 275, C₄₄ = 293.", "A polycrystal, by Hill's mean: bulk modulus 408 GPa, shear modulus 251 GPa, Young's modulus 625 GPa, Poisson's ratio 0.24."]}, "run_times": {"this_calculation": ["Our DFT code, LDA relaxation in a fixed cell for the elastic constants, 2 runs (1 atom, 30×30×30 k-mesh, 1 step): 7 to 9 s each on 4 vCPUs (AMD EPYC)."]}}